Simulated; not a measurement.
{"formula": "Ni2AuZn8", "space_group": "C2/m", "property": "plasma frequency and Fermi velocity", "method": {"name": "r²SCAN", "program": "The DFT code and BoltzTraP2 26.3.1", "known_error": "In our tests on 28 metals, its plasma frequencies missed the measured ones by 13% in the median and were mostly too high, most of all in the magnets Fe and FeSn, at 1.7 and 2.6 times the measured."}, "notes": ["The sums over the Fermi surface are at 300 K, without spin–orbit coupling. The plasma frequency is Drude's, unscreened. All electrons are taken to have one mean free path λ, which isn't calculated. Correlations that make electrons heavier are left out."], "caution": "Some of these results are doubtful; see the notes after them.", "values": {"plasma_frequency_eV": 6.53, "rms_fermi_velocity_1e5_m_per_s": 8.62, "resistivity_times_mean_free_path_1e-16_ohm_m2": 10.9, "lowest_plasma_frequency_eV": 5.43, "highest_plasma_frequency_eV": 7.63, "resistivity_times_mean_free_path_along_best_axis_1e-16_ohm_m2": 8.63, "resistivity_times_mean_free_path_along_worst_axis_1e-16_ohm_m2": 13.6}, "structure": {"cell": {"a": 13.548, "b": 3.751, "c": 6.104, "beta": 108.23}, "sites": [["Ni", "4i", 0.2754, 0, 0.3547], ["Au", "2a", 0, 0, 0], ["Zn", "4i", 0.1068, 0, 0.4653], ["Zn", "4i", 0.1851, 0, 0.9126], ["Zn", "4i", 0.3509, 0, 0.7896], ["Zn", "4i", 0.4516, 0, 0.2796]], "relaxed_in": "r²SCAN", "starting_structure": "a calculated one from the Alexandria database"}, "ground_state": {"method": "r²SCAN", "program": "dft", "energy_above_hull_meV_per_atom": 40, "magnetic_order": "none"}, "notes_on_the_results": {"notes": ["The plasma frequency is 7.63 eV at 16° from [101], 6.34 along b and 5.43 at 24° from c, with a root mean square of 6.53. On their own k-mesh, these sums have 0.29 states per eV and atom at the Fermi level.", "The resistivity times λ is 8.63 × 10⁻¹⁶ Ω m² at 14° from [101], 11.5 along b and 13.6 at 22° from c, with a harmonic mean of 10.9.", "A check of the slopes at some points suggests that the interpolation makes the plasma frequency about 3% too low."]}, "run_times": {"this_property": ["r²SCAN single point with band energies, 14 runs (11 atoms, 360 k-points): from 14 s (bands at 152 k-points) to 38 s (bands at 1,759 k-points) on 16 vCPUs (AMD EPYC), summing to 6.5 min.", "BoltzTraP2, band interpolation and Boltzmann transport, 4 runs (11 atoms, 6 bands): from 16 s (152 irreducible k-points) to 60 s (3,007 irreducible k-points) on 4 vCPUs (AMD EPYC), summing to 1.8 min.", "BoltzTraP2, band interpolation and Boltzmann transport (11 atoms, 6 bands, 8,798 irreducible k-points): 3.3 min on 32 vCPUs (AMD EPYC).", "Together these used 3.6 vCPU-hours."]}}